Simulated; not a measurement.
{"formula": "NiTi2S4", "space_group": "C2/m", "property": "electric field gradients and quadrupole couplings", "method": {"name": "r²SCAN", "program": "our DFT code", "known_error": "In our tests on 74 crystals, none a known magnet or with a U, 83 quadrupole couplings lay typically 10% from the measured ones, but small ones can be far off, and in four salts with nearly degenerate d orbitals Fe's Mössbauer splittings were mostly 1.6 to 3 times too large."}, "notes": ["The gradients are for atoms at rest. Vzz is the tensor's principal value of largest size. A coupling is the size of eQVzz/h, for the isotope's tabulated quadrupole moment Q (Stone, IAEA, INDC(NDS)-0833, 2021). A site's number counts its element's sites in the structure's order.", "The gradient at Ni is less sure than the known error says. In our repeats of gradients over 0.3 × 10²¹ V/m² that passed our other checks, our DFT code's and VASP's sizes differed by over a quarter at 17 of 48 sites of Ni and 12 of 44 of Ir, against 4% of all others.", "The gradients are those of the magnetic state, whose order, uneven filling of the orbitals or slight distortion can give a site a gradient or an asymmetry that the structure's symmetry forbids. Where it makes a site's atoms differ, the largest is given. An NQR line leaves out the hyperfine field of that order, which would split it.", "The remaining notes are on the crystal's structure and ground state.", "The crystal lies 8 meV per atom above another structure of this formula, one built by analogy with a form of NiZr₂S₄, in space group Cm.", "A real form can lie above another if it is made at high pressure or temperature. DFT can also misrank two forms, as r²SCAN puts rutile above anatase, and hcp Co above bcc.", "Without a U, r²SCAN can turn an insulating sulfide or selenide with moments into a metal, as r²SCAN did GaV₄S₈ in our tests, though most such metals had no gap in HSE06 either.", "r²SCAN can give a metal moments that are too large, or that the real one lacks, and can choose the wrong order."], "caution": "Some of these results are doubtful; see the notes after them.", "structure": {"cell": {"a": 12.759, "b": 3.411, "c": 5.901, "beta": 117.47}, "sites": [["Ni", "2a", 0, 0, 0], ["Ti", "4i", 0.2575, 0, 0.2641], ["S", "4i", 0.1201, 0, 0.447], ["S", "4i", 0.3757, 0, 0.0382]], "relaxed_in": "r²SCAN", "starting_structure": "a calculated one from the Materials Project"}, "values": {"sites": {"Ni": {"Vzz_1e21_V_per_m2": -2.21, "asymmetry": 0.96, "isotope": "61Ni", "quadrupole_coupling_size_MHz": 8.64, "highest_NQR_line_MHz": 4.94}, "Ti": {"Vzz_1e21_V_per_m2": -1.32, "asymmetry": 0.54, "Vzz_axis": "at 55° to its shortest bond (to S)", "isotope": "49Ti", "quadrupole_coupling_size_MHz": 7.89, "highest_NQR_line_MHz": 1.64}, "S1": {"Vzz_1e21_V_per_m2": 3.6, "asymmetry": 0.15, "isotope": "33S", "quadrupole_coupling_size_MHz": 6.05, "highest_NQR_line_MHz": 3.03}, "S2": {"Vzz_1e21_V_per_m2": -3.98, "asymmetry": 0.12, "isotope": "33S", "quadrupole_coupling_size_MHz": 6.68, "highest_NQR_line_MHz": 3.35}}}, "ground_state": {"method": "r²SCAN", "program": "our DFT code", "energy_above_hull_meV_per_atom": 8, "magnetic_order": "ferrimagnetic"}, "notes_on_the_results": {"notes": ["At Ni, S1 and S2, a coarser mesh of k-points may change the gradient by up to a quarter, or by 0.04 × 10²¹ V/m² where it is small.", "Where the asymmetry is near 1, Vzz's sign and axis say little."]}, "run_times": {"this_property": ["Our DFT code, r²SCAN single point with electric field gradients, 2 runs (7 atoms, spin-polarised): 64 s (1,728 k-points) and 82 s (3,645 k-points) on 16 vCPUs (AMD EPYC)."]}}